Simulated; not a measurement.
{"formula": "RbAg2SbS4", "space_group": "P3_221", "property": "orbital make-up of the electronic states", "method": {"name": "r²SCAN+rVV10, with Löwdin's projections of the states", "program": "our DFT code", "known_error": "In our tests on 61 crystals, our DFT code and VASP agreed within 0.05 eV on a centre and 1 point on a share nine times in ten, but another choice of orbitals often changes a share by 10 to 60% of itself, and typically moves a centre by 0.1 eV, or by 0.3 for an early metal's d and 0.7 for a metal's p."}, "notes": ["Our DFT code projects the states on free atoms' orbitals, made orthogonal by Löwdin's method, and our own script averages over energy, so counts and shares are approximate.", "A shell's centre is the mean energy of the middle 80% of its filled states, over all its element's atoms, and its marks are the means around their 10% and 90% points. Its count includes its share of the bonds, so a formally empty shell has one too.", "Energies are from the valence-band top, and states are counted down to −12 eV, or −17 for Rb 4p, Sb 5s, Sb 5p and S 3p. A shell may have gaps between its marks, so its centre is a mean and needn't be a level. Weight in a distant band can pull a mark far out, and the centre too.", "The shares of the highest filled and the lowest empty state are means over any states that are degenerate with them. Those within 0.3 eV can differ, since a flatter band nearby can outweigh that state.", "These states are calculated without spin–orbit coupling, which would split Rb 4p and Sb 5p.", "The remaining notes are on the crystal's structure and ground state.", "r²SCAN+rVV10 puts Cu's and Ag's filled d levels too high, so such a compound's gap is typically 0.6 to 1.1 eV too narrow, and can close."], "caution": "Some of these results are doubtful; see the notes after them.", "structure": {"cell": {"a": 6.617, "c": 16.616}, "sites": [["Rb", "3a", 0.4462, 0, "2/3"], ["Ag", "6c", 0.0952, 0.3912, 0.5719], ["Sb", "3b", 0.2795, 0, "1/6"], ["S", "6c", 0.0189, 0.4969, 0.948], ["S", "6c", 0.0948, 0.7605, 0.5071]], "relaxed_in": "r²SCAN+rVV10", "starting_structure": "a measured one from the Crystallography Open Database"}, "values": {"filled_shells": {"Rb 4p": {"electrons_per_atom": 6.0, "centre_eV": -10.26, "lower_mark_eV": -10.3, "upper_mark_eV": -10.2}, "Ag 4d": {"electrons_per_atom": 9.8, "centre_eV": -3.14, "lower_mark_eV": -4.4, "upper_mark_eV": -1.4}, "Sb 5s": {"electrons_per_atom": 1.4, "centre_eV": -11.07, "lower_mark_eV": -14.5, "upper_mark_eV": -7.4}, "Sb 5p": {"electrons_per_atom": 2.5, "centre_eV": null, "lower_mark_eV": null, "upper_mark_eV": -2.5}, "S 3p": {"electrons_per_atom": 4.8, "centre_eV": -2.72, "lower_mark_eV": -5.4, "upper_mark_eV": -0.7}}, "shares_within_0.3_eV_of_the_valence_band_top_percent": {"S 3p": 66, "Ag 4d": 28, "Sb 5p": 1, "the rest": 5}, "shares_within_0.3_eV_of_the_conduction_band_bottom_percent": {"S 3p": 38, "Sb 5s": 17, "Ag 4d": 2, "the rest": 44}, "shares_of_the_highest_filled_state_percent": {"S 3p": 66, "Ag 4d": 29, "the rest": 5}, "shares_of_the_lowest_empty_state_percent": {"S 3p": 29, "Sb 5s": 16, "Ag 4d": 1, "the rest": 54}}, "ground_state": {"method": "r²SCAN+rVV10", "program": "our DFT code", "energy_above_hull_meV_per_atom": 6, "magnetic_order": "none"}, "notes_on_the_results": {"notes": ["Part of Sb 5p lies far down, among the s bands, which pull its lower mark down to −12.9 eV, and can pull its centre too, which comes out at −6.42 eV, so neither is given as a value.", "The highest energy at which Rb 4p holds most of the states is −10.16 eV, and the next band begins 1.45 eV above that.", "The rest of the states lies in shells that aren't named, such as most elements' outer s, or in no orbital, as between the atoms. At the conduction-band bottom it is so large that the named shells are a poor description. Most metals' empty p shells aren't projected on, so their neighbours' counts and shares take in part of that weight."]}, "run_times": {"this_property": ["Our DFT code, r²SCAN+rVV10 single point with density of states (24 atoms, 75 k-points, 400-point k-mesh for the density of states): 95 s on 16 vCPUs (AMD EPYC)."]}}